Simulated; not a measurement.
{"formula": "TlFe2I8", "space_group": "C2/m", "property": "magnetic ground state among collinear orders", "method": {"name": "r²SCAN+U+rVV10 (U = 2.5 eV on Fe)", "program": "dft", "known_error": "On oxides and halides with a U in our tests, it told rightly whether a magnet has a net moment or is an antiferromagnet in 158 of 184, missed measured ordered moments by 0.3 μB on average, and gave an order to 10 of 11 that really have none. Its competing phases and elements may have used any of our builds. Put on one zero, their energies agreed within 0.13 meV per atom in nine of ten, but about one magnetic run in fifty ended in another state."}, "notes": ["The moments are spins alone, and a site's is that within a sphere whose radius is about 0.4 of its atom's shortest bond.", "A label such as I1 counts that element's sites, in the structure's order.", "The values with spin–orbit coupling rest on a further run, with no atom moved and the spins started along c. All the others leave it out.", "In our tests on five chlorides and bromides, the gap in r²SCAN with a U was up to 1.5 eV too narrow."], "caution": "Some of these results are doubtful; see the notes after them.", "structure": {"cell": {"a": 14.787, "b": 8.554, "c": 7.092, "beta": 95.89}, "sites": [["Tl", "2a", 0, 0, 0], ["Fe", "4i", 0.1829, 0, 0.6296], ["I", "4i", 0.1824, 0, 0.2674], ["I", "4i", 0.3477, 0, 0.7601], ["I", "8j", 0.0958, 0.2384, 0.7418]], "relaxed_in": "r²SCAN+U+rVV10 (U = 2.5 eV on Fe)", "starting_structure": "a calculated one from the Alexandria database"}, "values": {"magnetic_order": "antiferromagnetic", "kind_of_order_is_decided_in_this_method": true, "net_moment_μB_per_formula_unit": 0.0, "site_moments_μB": {"Tl": [0.15, -0.15], "Fe": [3.78, -3.78], "I1": [0.06, -0.06], "I2": [0.13, -0.13], "I3": [0.07, -0.07]}, "with_spin_orbit": {"sizes_of_spin_moments_μB": {"Tl": 0.14, "Fe": 3.76}}, "without_it_on_the_same_k_points": {"sizes_of_spin_moments_μB": {"Tl": 0.15, "Fe": 3.78}}, "list_of_orders": [{"order": "the ground state's order (spins opposed in all of the Fe–Fe pairs at 5.13 Å, none at 5.51 Å, all at 7.00 Å and none at 7.10 Å)", "energy_meV_per_magnetic_atom": -21}, {"order": "spins opposed in half of the Fe–Fe pairs at 5.13 Å, none at 5.51 Å, half at 7.00 Å and none at 7.10 Å", "energy_meV_per_magnetic_atom": -12.2}, {"order": "parallel spins", "energy_meV_per_magnetic_atom": 0}, {"order": "spins opposed in none of the Fe–Fe pairs at 5.13 Å, all at 5.51 Å, all at 7.00 Å and all at 7.10 Å", "energy_meV_per_magnetic_atom": 18.8}]}, "ground_state": {"method": "r²SCAN+U+rVV10", "program": "dft", "energy_above_hull_meV_per_atom": 107}, "notes_on_the_results": {"notes": ["By their coarse meshes of k-points, the list's energies can be several meV off.", "Spins are opposed in all of the Fe–Fe pairs at 5.13 Å and in none at 5.53 Å. The spins form alternating (010) layers, 4.3 Å apart.", "This is the lowest state found from 18 collinear starts. The list's distances and energies, per Fe, are from rougher runs with fewer k-points, on the structure relaxed from parallel spins. With the two compared states relaxed and with the full k-points, this state lies 24 meV per Fe below parallel spins. The list leaves out further states, from +32 up. In the list, the state at 0 is a metal.", "The electrons with a U may settle in several states, and this is the lowest that a search found in this cell.", "The ground state's band edges weren't searched for again with spin–orbit coupling, so its gap with that may be too wide."]}}